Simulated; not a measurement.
{"step": "RuO(CH2CHCH2)* → Ru(CH2CHCH2)* + O*", "face": "Ru(0001)", "about": "Part of a network of reactions for the thermal atomic layer deposition of Ru on itself. The slab was cut from the crystal at rev-vdW-DF2's lattice (a = 2.711, c = 4.276 Å), and is 6.4 Å thick, with its lowest 50% of atoms held. In rev-vdW-DF2's tests of this slab with Cl, CO and an adatom, a finer k-mesh than the energies' moved an energy of adsorption by up to 0.01 eV (0.5%), a wider cell (where the site was the same) by 0.01 eV (0.6%), and more held layers by 0.07 eV (3.3%), where the percentages are of those energies' mean size.", "method": "Plane-wave PAW DFT in our DFT code. rev-vdW-DF2 made the structures and vibrations, from starts that learned potentials proposed, and r²SCAN+rVV10, optB88-vdW and RPBE are single points on those structures. optB88-vdW is close kin to rev-vdW-DF2, so their agreement shows little, and RPBE has no dispersion, so it binds large fragments too weakly. A star marks what is adsorbed. Each fragment is alone in its cell on a clean face, where a film that grows is crowded and rough. Energies are electronic, with no zero-point energy unless they say so. The slab is Ru64, with its lowest 32 atoms held, in a cell of 1.02 nm² by 25 Å, with a dipole correction. Its k-mesh is 2×2 shifted for structures and 3×3 shifted for energies, which are extrapolated from a Gaussian smearing of 0.2 eV. Each energy had a search for lower electronic states. rev-vdW-DF2's also tested for a magnet, and the other methods have spin only where it found one. Wavenumbers are with the slab held still, so by the reduced mass the stretch of a bond to one of its atoms is too low, by up to about half where that atom is much the lighter. Reactants and products are each at their lowest found, and apart, from runs that aren't among those timed here. Atoms count as bonded within 1.22 times the sum of their covalent radii plus 0.1 Å, and hollows of different stacking aren't told apart.", "search": "The learned potential PET-MAD began 18 scans and 40 guesses with the bonds half made, and refined the lowest, which it also tried at 24 other places. Another learned potential climbed from 32 copies of the lowest tops. DFT tried 2 of the lowest paths, and a lower one may exist. Moves between sites and conformers are taken to be faster than the step. One calculator jumped between all these structures, which is the likely cause of any warning on its trajectory's energy.", "known_errors": ["Against 15 barriers of small molecules on Ru, Rh, Ir and NiAl, derived from measurements (three are those of functionals that match molecular beams, one of them RPBE), the mean absolute error was 0.41 eV (46% of the mean size) in rev-vdW-DF2, 0.50 (55%) in r²SCAN+rVV10, 0.35 (39%) in optB88-vdW and 0.16 (18%) in RPBE. On average rev-vdW-DF2 put the 7 from the gas 0.56 eV (77%) too low, the 5 splittings on the surface 0.29 eV (31%) too low and the 3 recombinations 0.28 eV (22%) too high. In rev-vdW-DF2, 29 differences between them of over 0.2 eV (0.87 on average) were 58% off, and 86% had the right sign. So rev-vdW-DF2 missed our pass mark (0.2 eV and 25%, with differences under 50% off and 85% right in sign). RPBE met it. Trends between faces are barely tested. No measured case had a halogen, a precursor or a large ligand, or was on Mo or a silicide.", "In all 26 whole reactions that were checked against tabulated enthalpies (of metal halides, carbonyls and RuO₄), all four methods put the way from the gaseous precursor to the film too far uphill, by a mean 1.6 to 1.9 eV a molecule (47% to 57% of the mean size). Their spread doesn't show this error, and how it's shared among the steps is unknown.", "A random 162 steps were searched again on PET-MAD alone, about three times as hard and from another seed. In rev-vdW-DF2 its top was over 0.1 eV lower (about 14% of a typical barrier) in 24, and that much higher in 11. Only 10 of the lower ones were converged saddles that lead to the products, and those were at most 0.5 eV lower.", "As a test of the program alone, VASP made r²SCAN+rVV10 single points on the same structures for 1099 steps of smaller fragments without spin. Its barriers differed from our DFT code's by a mean 0.004 eV (0.6% of their mean size), and by at most 0.03."], "outcome": "The top is a saddle that was converged on DFT's forces, with a negative curvature along its mode. DFT relaxations from its two sides gave the structures before and after it. Those could stop at 0.05 eV/Å, so either may be a shelf and no true minimum.", "top_above_the_reactants_eV": {"rev-vdW-DF2": 0.38, "r²SCAN+rVV10": 0.43, "optB88-vdW": 0.25, "RPBE": 0.03, "range": "0.40 eV, 147% of their mean size (0.18 eV without RPBE)"}, "reaction_energy_eV": {"rev-vdW-DF2": -0.28, "r²SCAN+rVV10": -0.29, "optB88-vdW": -0.39, "RPBE": -0.63, "range": "0.35 eV, 88% of their mean size (0.11 eV without RPBE)", "signs": "agree"}, "rates": {"about": "By transition-state theory, at kT/h over the highest in free energy of the top and the two sides, with no tunnelling, diffusion or count of equivalent paths. Where two fragments meet, a constant is per site, and is to be multiplied by both coverages. The adsorbate's atoms vibrate harmonically on a rigid slab, with imaginary modes and those under 50 cm⁻¹ raised to that, which understates the entropy of what is loosely bound.", "°C": [200, 300, 400], "forward": {"rev-vdW-DF2_zero_point_change_to_the_top_eV": 0.05, "rev-vdW-DF2_prefactor_over_the_top_at_300_°C_per_s": "2.5e+13", "log10_rate_constant_per_s": {"rev-vdW-DF2": [8.8, 9.6, 10.2], "r²SCAN+rVV10": [8.2, 9.2, 9.8], "optB88-vdW": [10.1, 10.7, 11.2], "RPBE": [12.5, 12.7, 12.8], "range": [4.3, 3.5, 3.0], "range_without_RPBE": [1.9, 1.5, 1.4]}}, "backward": {"rev-vdW-DF2_zero_point_change_to_the_top_eV": -0.02, "rev-vdW-DF2_prefactor_over_the_top_at_300_°C_per_s": "3.6e+12", "log10_rate_constant_per_s": {"rev-vdW-DF2": [5.7, 6.9, 7.8], "r²SCAN+rVV10": [5.1, 6.4, 7.3], "optB88-vdW": [5.9, 7.0, 7.9], "RPBE": [5.6, 6.8, 7.7], "range": [0.8, 0.6, 0.6], "range_without_RPBE": [0.8, 0.6, 0.6]}}}, "in_rev-vdW-DF2": {"apart": {"RuO(CH2CHCH2)*": "Ru to 4 Ru; C to 3 Ru; C to 1 Ru; O to 1 Ru", "Ru(CH2CHCH2)*": "Ru to 3 Ru", "O*": "O to 3 Ru"}, "along_the_path": {"before": {"eV_against_the_top_on_the_structures_mesh": -0.23, "parting_Ru1–O10_Å": 2.0, "bonded": "Ru to 3 Ru; O to 2 Ru"}, "top": {"eV_against_the_top_on_the_structures_mesh": 0.0, "parting_Ru1–O10_Å": 2.71, "bonded": "Ru to 3 Ru; O to 3 Ru"}, "after": {"eV_against_the_top_on_the_structures_mesh": -0.39, "parting_Ru1–O10_Å": 3.41, "bonded": "Ru to 4 Ru; O to 3 Ru"}}, "at_the_top": {"bonds_to_the_slab_Å": {"Ru1–Ru(s)": [2.33, 2.58, 2.68], "O10–Ru(s)": [2.02, 2.02, 2.04]}, "own_bonds_Å": {"Ru1–C2": 2.17, "Ru1–C5": 2.19, "C2–C5": 1.42, "Ru1–C7": 2.18, "C5–C7": 1.41}, "bader_charge_e": -0.67, "bader_charges_e": {"Ru1": 0.33, "C2": -0.14, "C5": -0.07, "C7": -0.15, "O10": -0.89}, "work_function_eV": {"clean": 5.3, "with_it": 4.5}, "d_band_centre_of_the_bonded_atoms_when_clean_eV": -1.46, "largest_move_of_a_slab_atom_Å": 0.14, "wavenumbers_cm-1": "61i 42 54 88 116 167 273 331 359 364 382 442 474 669 724 863 893 912 937 1001 1188 1205 1372 1442 1471 2998 3004 3061 3098 3115", "structure_Å": "Ru1 0.00 0.00 1.94; C2 1.15 -1.34 3.20; H3 1.92 -0.66 3.59; H4 1.54 -2.29 2.82; C5 -0.18 -1.28 3.71; H6 -0.84 -2.13 3.59; C7 -0.71 -0.01 4.01; H8 -1.78 0.11 4.19; H9 -0.06 0.78 4.41; O10 -1.03 2.41 1.27; Ru(s) -1.10 -0.81 0.06; Ru(s) 1.74 -0.72 0.04; Ru(s) 0.40 1.69 0.04; Ru(s) -2.45 1.60 0.08; Ru(s) -1.03 4.06 0.08"}}, "run_times": ["a search for a fragment's poses with the learned potential PET-MAD (74 atoms): 556 s on 16 vCPUs (Intel Xeon).", "a search for a step's saddles with the learned potential PET-MAD (74 atoms): 793 s on 16 vCPUs (Intel Xeon).", "rev-vdW-DF2 search for a saddle and its ends in our DFT code, with the learned potential PET-MAD choosing the steps (74 atoms): 2,145 s on 16 vCPUs (Intel Xeon).", "rev-vdW-DF2 relaxation of a slab in our DFT code (64 atoms): 29 s on 16 vCPUs (AMD EPYC).", "rev-vdW-DF2 single point on a slab in our DFT code, with a search for lower electronic states, 3 runs (64 to 74 atoms): 18 to 349 s each on 16 vCPUs (AMD EPYC).", "r²SCAN+rVV10 single point on a slab in our DFT code, with a search for lower electronic states, 2 runs (64 to 74 atoms): 115 to 224 s each on 16 vCPUs (AMD EPYC, Intel Xeon).", "optB88-vdW single point on a slab in our DFT code, with a search for lower electronic states, 2 runs (64 to 74 atoms): 35 to 80 s each on 16 vCPUs (AMD EPYC).", "RPBE single point on a slab in our DFT code, with a search for lower electronic states, 2 runs (64 to 74 atoms): 31 to 93 s each on 16 vCPUs (AMD EPYC, Intel Xeon).", "searches for saddles and their ends with a learned potential, and not DFT (74 atoms): 21 s on one shared H100.", "rev-vdW-DF2 force constants of an adsorbate by finite differences in our DFT code, 2 runs (74 atoms): 459 to 701 s each on 16 vCPUs (AMD EPYC)."]}